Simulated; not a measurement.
{"formula": "Tl3AsSe3", "space_group": "R3m", "property": "relaxed structure and ground state", "method": {"name": "vdW-DF3-opt2", "program": "VASP 6.6.1", "in_general": "The crystal is relaxed with density functional theory in VASP, a plane-wave PAW code, using vdW-DF3-opt2, a nonlocal van der Waals functional, with spin. DFT starts from a learned potential's guess (PET-MAD or PET-OMat) where that lies near the starting structure, and from the starting structure too where the guess goes far. A few collinear magnetic orders are tried wherever a moment survives, and the relaxation keeps the starting symmetry unless such an order lowers it. All this is at 0 K, for perfectly ordered crystals, without zero-point energy, spin–orbit coupling or a Hubbard U. VASP gives the energies, forces and stresses, and our own optimiser moves the atoms and the cell, with the stress corrected for the finite cutoff.", "caveats": ["Spin–orbit coupling, which is left out, may narrow or close this gap. In our tests on 202 insulators with thallium, pooled over methods from PBE and r²SCAN to hybrids and G₀W₀, it took 0.15 eV off the gap in the median, and up to 1.0."]}, "structure": {"cell": {"a": 9.922, "c": 7.119}, "sites": [["Tl", "9b", 0.1286, 0.8714, 0], ["As", "3a", 0, 0, 0.5949], ["Se", "9b", 0.1267, 0.8733, 0.4439]], "relaxed_in": "vdW-DF3-opt2", "starting_structure": "a calculated one from the Materials Project", "before_relaxation": {"space_group": "R3m", "cell": {"a": 10.11, "c": 7.133}, "sites": [["Tl", "9b", 0.1321, 0.8679, 0], ["As", "3a", 0, 0, 0.5914], ["Se", "9b", 0.1235, 0.8765, 0.4455]]}}, "values": {"volume_Å3_per_atom": 28.9, "density_g_per_cm3": 7.59, "formation_energy_eV_per_atom": -0.294, "band_gap_eV": 0.46, "least_direct_gap_eV": 0.46, "magnetic_order": "none"}, "notes_on_the_results": {"notes": ["Relaxed Tl₃AsSe₃: space group R3m, 7 atoms in the primitive cell, 28.90 Å³ per atom, 7.59 g/cm³", "Neighbours: Tl has 5 Se (1 at 3.16, 2 at 3.17 and 2 at 3.49 Å) [1 more Se at 3.96 Å]. As has 3 Se at 2.43 Å [AsSe₃ trigonal pyramid]. Se has 1 As at 2.43 Å and 5 Tl (1 at 3.16, 2 at 3.17 and 2 at 3.49 Å). The shortest Tl–As distance is 3.63 Å and Tl–Tl 3.83 Å.", "Formation energy: −0.294 eV per atom, from hcp Tl (space group P6_3/mmc), grey As (space group R-3m) and trigonal Se (space group P3_121).", "Magnetism: no moments survive from a start with parallel spins.", "Band gap (vdW-DF3-opt2): 0.46 eV, direct, at the zone-boundary point k = (0, 1, 0.5). Spin–orbit coupling, which is left out, may narrow or close this gap. In our tests on 202 insulators with thallium, pooled over methods from PBE and r²SCAN to hybrids and G₀W₀, it took 0.15 eV off the gap in the median, and up to 1.0. Here k is in the reciprocal axes of the conventional cell."]}, "run_times": {"this_calculation": ["VASP, vdW-DF3-opt2 single point (7 atoms, 3×3×3 k-mesh, spin-polarised, light settings): 29 s on 16 vCPUs (AMD EPYC).", "The learned potential PET-OMat, finite-difference Hessian to precondition DFT's relaxation, 2 runs (7 atoms): 11 s each on 4 vCPUs (AMD EPYC).", "VASP, vdW-DF3-opt2 relaxation, 2 runs (7 atoms): 96 s (3×3×3 k-mesh, 5 steps) and 2.4 min (5×5×5 k-mesh, 4 steps) on 16 vCPUs (AMD EPYC).", "VASP, vdW-DF3-opt2 single point with band energies (7 atoms, 5×5×5 k-mesh, bands at 140 k-points): 2.5 min on 16 vCPUs (AMD EPYC).", "Together these used 1.9 vCPU-hours."]}}